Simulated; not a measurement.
{"formula": "LiIrCdH6", "space_group": "F-43m", "property": "Mössbauer parameters", "of": {"nucleus": "193Ir"}, "method": {"name": "r²SCAN", "program": "dft", "known_error": "In our tests its isomer shifts missed 7 measured ones by 0.12 mm/s on average, of a range of 2.5, but none was in an alloy."}, "notes": ["The parameters are for atoms at rest. They are calculated with harder PAW data than usual. Velocities are for the γ ray of 73 keV.", "The isomer shift is against Ir metal, from the density at the nucleus by a straight line that is fitted to the measured shifts of 7 sites. So few sites make the known error itself unsure, and five of them are complex ions, which we calculated in salts of our own choice.", "The values leave out spin–orbit coupling.", "The remaining notes are on the crystal's structure and ground state.", "The gap in r²SCAN is typically 20 to 30% too narrow, by our tests."], "values": {"sites": {"Ir": {"isomer_shift_mm_per_s": 0.39, "quadrupole_splitting_mm_per_s": 0}}}, "structure": {"cell": {"a": 6.787}, "sites": [["Li", "4a", 0, 0, 0], ["Ir", "4c", 0.25, 0.25, 0.25], ["Cd", "4b", 0.5, 0.5, 0.5], ["H", "24g", 0.0061, 0.25, 0.25]], "relaxed_in": "r²SCAN", "starting_structure": "a calculated one, made by putting other elements into a structure from the Materials Project or the Crystallography Open Database and relaxing it with the learned potential PET-OMat"}, "ground_state": {"method": "r²SCAN", "program": "dft", "energy_above_hull_meV_per_atom": 0, "magnetic_order": "none"}, "notes_on_the_results": {"notes": ["By Löwdin's projections, Ir's d orbitals hold 8.18 electrons. These counts move charge from anions to cations, so they compare only between sites with like neighbours, and to about 0.03 electron."]}, "run_times": {"this_property": ["r²SCAN single point with electric field gradients (9 atoms, 8×8×8 k-mesh, 800 eV cutoff): 14 s on 4 vCPUs (Intel Xeon).", "r²SCAN single point (9 atoms, 8×8×8 k-mesh): 8 s on 4 vCPUs (Intel Xeon).", "Together these used 88 vCPU-seconds."]}}